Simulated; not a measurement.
{"formula": "AlSeBr7", "space_group": "Pc", "property": "refractive index and optical absorption", "method": {"name": "r²SCAN+rVV10 by independent particles, moved to HSE06's gap, without excitons, local fields, phonons or spin–orbit coupling", "program": "dft", "known_error": "In our tests on three crystals of molecules or rare-gas atoms the refractive index was 6 to 9% too high, partly because their relaxed cells are denser than the measured ones."}, "notes": ["Local fields, which are strong in a molecule or a molecular ion, would lower the index most along its bonds, and can halve the birefringence.", "The onsets rest on HSE06's gap, which is too narrow in such crystals, and leave out excitons, which lower a real edge and so take back much of that error, or reverse it. In our two tests, that gap lay 0.3 and 0.4 eV above the measured edge of absorption.", "Coordinates of k are in the reciprocal axes of the conventional cell.", "The remaining notes are on the crystal's structure and ground state.", "In a crystal of molecules, the gap in r²SCAN+rVV10 was typically 35 to 45% narrower than by G₀W₀ in our tests."], "caution": "Some of these results are doubtful; see the notes after them.", "structure": {"cell": {"a": 6.518, "b": 6.451, "c": 14.577, "beta": 100.82}, "sites": [["Al", "2a", 0, 0.0077, 0], ["Se", "2a", 0.2798, 0.4243, 0.1636], ["Br", "2a", 0.1295, 0.3717, 0.7658], ["Br", "2a", 0.3354, 0.125, 1.0008], ["Br", "2a", 0.4755, 0.1948, 0.271], ["Br", "2a", 0.5508, 0.3637, 0.6339], ["Br", "2a", 0.7816, 0.15, 0.8721], ["Br", "2a", 0.904, 0.1239, 0.1368], ["Br", "2a", 0.9749, 0.348, 0.4909]], "relaxed_in": "r²SCAN+rVV10", "starting_structure": "a measured one from the Crystallography Open Database"}, "values": {"refractive_index_at_long_wavelengths": 2.1, "electronic_permittivity": 4.43, "refractive_index_at_589_nm": 2.27, "refractive_index_at_589_nm_by_polarisation": {"at 24° from c": 2.18, "along b": 2.31, "at 13° from a": 2.32}, "birefringence_at_long_wavelengths": 0.108, "birefringence_at_589_nm": 0.134, "abbe_number": 7.5, "onset_of_direct_absorption_at_1_per_μm_eV": 3.17, "onset_above_band_gap_eV": 0.03, "onset_of_direct_absorption_at_10_per_μm_eV": 3.22, "direct_absorption_at_589_nm_per_μm": 0, "efficiency_of_an_ideal_solar_cell_0.5_μm_thick_by_direct_absorption_percent": 3.0}, "ground_state": {"method": "r²SCAN+rVV10", "program": "dft", "energy_above_hull_meV_per_atom": 0, "magnetic_order": "none"}, "notes_on_the_results": {"notes": ["Every transition is moved up by 0.71 eV, which makes the least direct gap 3.17 eV, as in HSE06. The band gap in HSE06 is 3.14 eV, and without phonons nothing is absorbed between the two.", "The transition across r²SCAN+rVV10's least direct gap, at a point near k = (0.21, 0.29, −0.54), is weak: its Kane energy 2|p|²/m is 0.38 eV, as a mean over polarisations. The first transition at that point whose mean Kane energy is 1 eV or more lies 0.52 eV higher. But absorption is strong just above that gap, so the transition across the least direct gap doesn't describe the edge.", "The polarisations' onsets lie close together: their spread, from where one reaches 1 per μm to where all do, is 0.01 eV.", "Up to 10 eV, the mean ε₂, smoothed by 0.1 eV, has peaks of 8.0 at 3.9 eV, 1.3 at 7.4 eV, 5.1 at 8.3 eV and 5.5 at 8.8 eV.", "Sunlight (AM1.5G) offers 1.2 mA/cm² above the band gap of 3.14 eV, of which a film 500 nm thick on a mirror, with no reflection at its front, absorbs 1.1. With only the radiative loss of a perfect absorber with that gap, a film's efficiency would be 3.0%.", "Spin–orbit coupling, which is left out, narrows the band gap by 0.08 eV, and may move the onsets by as much."]}, "run_times": {"this_property": ["HSE06 single point with band energies (18 atoms, 18 k-points, bands at 8 k-points): 32 s on 32 vCPUs (AMD EPYC).", "r²SCAN+rVV10 single point with independent-particle optics (18 atoms, 32 k-points, 16-point k-mesh for the optics, 172 bands, k·p interpolation between the k-points): 31 s on 16 vCPUs (AMD EPYC).", "r²SCAN+rVV10 single point with independent-particle optics (18 atoms, 32 k-points, 1 k-point for the optics, 36 empty bands): 28 s on 16 vCPUs (AMD EPYC).", "Together these used 33 vCPU-minutes."]}}